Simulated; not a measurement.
{"molecule": "Ta(NEtMe)3", "what": "How tris(ethylmethylamido)tantalum ionises, takes up an electron and breaks into ions, in the gas", "formula": "C9H24N3Ta", "ligands": {"NEtMe": "ethylmethylamido"}, "about": "Each species is calculated as one molecule in vacuum, in its lowest form found. Molecules are chosen to fill series, and some have never been made.", "series": ["The ions of M(NEtMe)3, in the gas", "The ions of TaX3, in the gas", "The ions of Ta(NEtMe)ₙ, in the gas", "Ions by the loss of NEtMe from M(NEtMe)3, in the gas", "Ions by the loss of X from TaX3, in the gas", "Ions by the loss of NEtMe from Ta(NEtMe)ₙ, in the gas"], "method": {"program": "PySCF 2.15.1, with density fitting. Our own code converges most of its orbitals, by direct minimisation, moves the atoms, and does some of its sums in a faster order.", "structures": "Relaxed in ωB97X-D3(BJ) and def2-TZVP (def2-SVP on C and H past 12 atoms), with core potentials beyond Kr, and with diffuse s and p functions for an anion. Differences of its forces gave the harmonic vibrations. Hirshfeld's charges and spins rest on spherical, spin-restricted Hartree–Fock atoms in their ground configurations, with fractional fillings.", "search": "A neutral's shapes, conformers and spins were searched with the learned potential OrbMol-v2, and then with DFT. Each ion was relaxed in its likely spins, first in def2-SVP, from the neutral's structure, from forms that the potential proposed and, with up to 8 atoms, from stretched and bent ones. It's the lowest form that any start reached, even if its bonds changed. Other isomers weren't searched for, and may lie lower.", "energies": "Differences of single points on those structures, with all electrons and scalar relativity (X2C), in x2c-TZVPPall with diffuse s, p and d functions (on H, x2c-TZVPall with a diffuse s). Each electronic state is the lowest found in ωB97X-D3(BJ), and the other methods start from it. Open shells are unrestricted, and so is a singlet where that was found to lower it. The main method is ωB97M-V, whose VV10 term is added after convergence, and B2GP-PLYP is a double hybrid. Each species has the spin that is lowest in ωB97M-V, unless all three other functionals put another lower. PBE0, and r²SCAN more so, tend to spread a hole or an extra electron too widely, which makes such ions too stable. An anion counts only if it holds its electron, in ωB97M-V and at its own structure, since the energy of one that doesn't depends on the basis.", "shared_terms": "Every method's value includes the same spin–orbit shift, from two-component X2C with Boettger's screening, in a split-valence basis, with 30% exact and 70% non-collinear Slater exchange, whose spin part is scaled where a transition metal's spin would otherwise change. In tests that scaling itself lowered a state by up to 0.14 eV (2% of an ionisation energy), and which states had it isn't recorded. The shift can also miss much of a degenerate level's lowering, which matters most in small radicals of heavy metals. Adiabatic values and thresholds are for 0 K, with the same unscaled zero-point energies. Vertical ones have none. An affinity is positive where the anion lies below the neutral.", "neutrals_whose_search_was_refined_in_PBE0-D3(BJ)_in_dft": ["NEtMe"]}, "checks_against_measurements": ["On 24 measured vertical ionisation energies of transition metals' compounds (d⁰ and d¹⁰ halides and oxides, metallocenes and two carbonyls), ωB97M-V is off by a mean of 0.22 eV (2.3%), which passes the limit of 5% that was set beforehand, as do its trends. It had no case like this one, so this counts as unchecked.", "On 23 measured adiabatic ionisation energies of transition metals' compounds (small oxides, carbonyls, Cp compounds and three monofluorides), ωB97M-V is off by a mean of 0.22 eV (2.9%), which passes the limit of 5% that was set beforehand, as do its trends. It had no case like this one, so this counts as unchecked.", "On 36 measured adiabatic electron affinities of transition metals' compounds (mostly oxides and carbonyls, with only two halides), ωB97M-V is off by a mean of 0.20 eV (9.8%), which passes the limit of 12% that was set beforehand, as do its trends. It had no case like this one, so this counts as unchecked.", "On 14 measured vertical detachment energies (two thirds of them of metal halides' closed-shell anions), ωB97M-V is off by a mean of 0.13 eV (2.7%), but that is too few to judge. It gave no value for 1 more. Its mean signed error is -2.0%, and its largest is 0.22 eV. Its differences between related molecules are 17% off, and 5 of the 5 that are clearly not zero have the right sign. The other methods' mean errors are PBE0-D3(BJ) 11.1% on 14, r²SCAN-D4 15.0% on 14, B2GP-PLYP-D3(BJ) 5.4% on 14, CCSD(T) 1.2% on 14.", "On 16 measured thresholds of dissociative ionisation (of halomethanes, three hydrides and three carbonyls), ωB97M-V is off by a mean of 0.25 eV (2.1%), which passes the limit of 3% that was set beforehand, as do its trends. It had no case like this one, so this counts as unchecked.", "Vertical affinities and the other thresholds have no check of their own."], "check_of_the_search": "120 of these molecules, of up to 25 atoms, were drawn at random and calculated again from other starts, with twice the search. Of 63 main-group ones, 59 kept their ionisation energies and adiabatic affinity within 0.05 eV (about 0.5% of an ionisation energy), and in 1 a value changed by over 0.2 eV or only one search found the ion. Of 57 with a transition metal, 54 kept their ionisation energies and adiabatic affinity within 0.05 eV (about 0.5% of an ionisation energy), and in none a value changed by over 0.2 eV or only one search found the ion.", "check_in_a_second_code": "Psi4 1.11 repeated ωB97M-V's single points for 56 small molecules drawn at random, from its own first guess and with no search for the electronic state. Of 99 adiabatic ionisation energies and affinities, 88 agree within 0.02 eV (about 0.2% of an ionisation energy, or 1% of an affinity), and 9 differ by over 0.1 eV. In 8 of those Psi4's total energies are the higher, as they would be if it stopped in a higher state. The median difference is 0.3 meV. ", "doubts": ["Some of these results are doubtful; see the notes after them."], "ionisation": {"vertical_ionisation_energy": {"eV": {"ωB97M-V": 5.06, "PBE0-D3(BJ)": 4.83, "r²SCAN-D4": 4.76, "B2GP-PLYP-D3(BJ)": 4.92}, "agreement": "They agree on its sign, and span 0.30 eV (6% of ωB97M-V's).", "of_which_eV": {"spin–orbit": 0.04}}, "adiabatic_ionisation_energy": {"eV": {"ωB97M-V": 4.83, "PBE0-D3(BJ)": 4.62, "r²SCAN-D4": 4.57, "B2GP-PLYP-D3(BJ)": 4.69}, "agreement": "They agree on its sign, and span 0.26 eV (5% of ωB97M-V's).", "of_which_eV": {"zero-point": 0.06, "spin–orbit": 0.03}}, "the_ion's_relaxation_from_the_neutral's_structure_in_ωB97M-V_eV": -0.28, "the_orbital_that_is_emptied_in_ωB97M-V": {"percent_on": {"Ta 5d": 65, "Ta 6s": 31}, "rms_radius_Å": 1.7, "without_that_electron_it_is_a": "doublet"}}, "attachment": {"adiabatic_electron_affinity": {"eV": {"ωB97M-V": -0.11, "PBE0-D3(BJ)": 0.0, "r²SCAN-D4": 0.02, "B2GP-PLYP-D3(BJ)": -0.41}, "agreement": "They leave its sign open, as one is within 0.05 eV of zero, and span 0.43 eV (391% of ωB97M-V's).", "of_which_eV": {"zero-point": 0.12, "spin–orbit": -0.02}}, "anion's_vertical_detachment_energy": {"eV": {"ωB97M-V": 0.26, "PBE0-D3(BJ)": 0.16, "r²SCAN-D4": 0.19, "B2GP-PLYP-D3(BJ)": 0.01}, "agreement": "They leave its sign open, as one is within 0.05 eV of zero, and span 0.25 eV (96% of ωB97M-V's).", "of_which_eV": {"spin–orbit": 0.01}}, "the_extra_electron's_orbital_in_the_relaxed_anion_in_ωB97M-V": {"percent_on": {"Ta 5d": 44, "Ta 6s": 36, "beyond the free atoms' filled and partly filled shells": 11}, "rms_radius_Å": 2.4, "without_that_electron_it_is_a": "triplet"}, "notes": ["At the neutral's structure, Ta(NEtMe)3⁻ isn't bound in these calculations, so no vertical affinity is given.", "In ωB97M-V the anion lies above the neutral and a free electron, so it's at best metastable."]}, "breaking": {"a_threshold_is": "The least energy that an electron has to bring, for two parts at rest in their lowest forms. An ion can appear later than that, since no barrier or rate of breaking is calculated, and attachment happens only at the molecule's resonances, which aren't calculated either. A negative threshold means that the step gives out energy. To break a bond into neutrals or an ion pair, an electron usually has to excite the molecule first, which can take several eV more than the energy given. Only the breaks that are listed were calculated, and another, such as one within a ligand or the loss of H2 or HX, may need less.", "breaks": [{"parts": [{"species": "Ta(NEtMe)2", "name": "bis(ethylmethylamido)tantalum", "spins": {"Ta(NEtMe)2": "doublet", "Ta(NEtMe)2⁺": "triplet", "Ta(NEtMe)2⁻": "triplet"}, "in_ωB97M-V_eV": {"adiabatic ionisation energy, to Ta(NEtMe)2⁺ (rearranged)": 5.57, "adiabatic electron affinity": 0.08}, "notes": ["Ta(NEtMe)2⁺ has 2 new Ta–C contacts at a bonding distance (2.67 Å).", "In the search's def2-SVP, the lowest form with the neutral's bonds is a triplet 0.2 eV higher, which may not be a minimum."]}, {"species": "NEtMe", "name": "ethylmethylaminyl radical", "spins": {"NEtMe": "doublet", "NEtMe⁺": "singlet", "NEtMe⁻": "singlet"}, "in_ωB97M-V_eV": {"adiabatic ionisation energy, to NEtMe⁺ (rearranged)": 5.19, "adiabatic electron affinity": 0.57}, "notes": ["NEtMe⁺ has 1 stretched or broken C–H bond (1.97 Å) and 1 new N–H contact at a bonding distance (1.02 Å).", "In the search's def2-SVP, the lowest form with the neutral's bonds is a triplet 3.6 eV higher, which may not be a minimum."]}], "thresholds": [{"bond dissociation energy at 0 K": "Ta(NEtMe)3 → Ta(NEtMe)2 + NEtMe", "eV": {"ωB97M-V": 3.61, "PBE0-D3(BJ)": 3.53, "r²SCAN-D4": 3.44, "B2GP-PLYP-D3(BJ)": 3.78}, "agreement": "They agree on its sign, and span 0.34 eV (9% of ωB97M-V's).", "of_which_eV": {"zero-point": -0.13, "spin–orbit": -0.06}}, {"dissociative ionisation": "e⁻ + Ta(NEtMe)3 → Ta(NEtMe)2⁺ (rearranged) + NEtMe + 2 e⁻", "eV": {"ωB97M-V": 9.18, "PBE0-D3(BJ)": 8.86, "r²SCAN-D4": 8.77, "B2GP-PLYP-D3(BJ)": 9.25}, "agreement": "They agree on its sign, and span 0.48 eV (5% of ωB97M-V's).", "of_which_eV": {"zero-point": -0.11, "spin–orbit": 0.01}, "dissociation_energy_of_Ta(NEtMe)3⁺_into_these_in_ωB97M-V_eV": 4.35}, {"dissociative ionisation": "e⁻ + Ta(NEtMe)3 → Ta(NEtMe)2 + NEtMe⁺ (rearranged) + 2 e⁻", "eV": {"ωB97M-V": 8.81, "PBE0-D3(BJ)": 8.81, "r²SCAN-D4": 8.8, "B2GP-PLYP-D3(BJ)": 8.95}, "agreement": "They agree on its sign, and span 0.15 eV (2% of ωB97M-V's).", "of_which_eV": {"zero-point": 0.0, "spin–orbit": -0.06}, "dissociation_energy_of_Ta(NEtMe)3⁺_into_these_in_ωB97M-V_eV": 3.98}, {"dissociative attachment": "e⁻ + Ta(NEtMe)3 → Ta(NEtMe)2⁻ + NEtMe", "eV": {"ωB97M-V": 3.54, "PBE0-D3(BJ)": 3.44, "r²SCAN-D4": 3.41, "B2GP-PLYP-D3(BJ)": 3.89}, "agreement": "They agree on its sign, and span 0.48 eV (14% of ωB97M-V's).", "of_which_eV": {"zero-point": -0.21, "spin–orbit": 0.03}, "dissociation_energy_of_Ta(NEtMe)3⁻_into_these_in_ωB97M-V_eV": 3.42}, {"dissociative attachment": "e⁻ + Ta(NEtMe)3 → Ta(NEtMe)2 + NEtMe⁻", "eV": {"ωB97M-V": 3.05, "PBE0-D3(BJ)": 3.04, "r²SCAN-D4": 2.93, "B2GP-PLYP-D3(BJ)": 3.21}, "agreement": "They agree on its sign, and span 0.28 eV (9% of ωB97M-V's).", "of_which_eV": {"zero-point": -0.21, "spin–orbit": -0.06}, "dissociation_energy_of_Ta(NEtMe)3⁻_into_these_in_ωB97M-V_eV": 2.93}, {"ion pair": "e⁻ + Ta(NEtMe)3 → Ta(NEtMe)2⁺ (rearranged) + NEtMe⁻ + e⁻", "eV": {"ωB97M-V": 8.62, "PBE0-D3(BJ)": 8.37, "r²SCAN-D4": 8.27, "B2GP-PLYP-D3(BJ)": 8.68}, "agreement": "They agree on its sign, and span 0.41 eV (5% of ωB97M-V's).", "of_which_eV": {"zero-point": -0.19, "spin–orbit": 0.01}}]}], "notes": ["In ωB97M-V the lowest dissociative ionisation here is e⁻ + Ta(NEtMe)3 → Ta(NEtMe)2 + NEtMe⁺ (rearranged) + 2 e⁻, at 8.81 eV. Another is lower in r²SCAN-D4.", "In ωB97M-V the lowest dissociative attachment here is e⁻ + Ta(NEtMe)3 → Ta(NEtMe)2 + NEtMe⁻, at 3.05 eV. It's the lowest in the other methods too."]}, "structures": [{"species": "Ta(NEtMe)3", "spin": "singlet", "spins_relaxed": ["singlet", "triplet"], "electronic_energies_of_other_low_spins_over_this_one_eV": {"triplet": {"ωB97M-V": 0.21, "PBE0-D3(BJ)": 0.06, "r²SCAN-D4": 0.07, "B2GP-PLYP-D3(BJ)": 0.3}}, "starts_relaxed": {"by the learned potential": 98, "by DFT": 4}, "in_ωB97X-D3(BJ)": {"parts": [{"part": "Ta", "count": 1, "Hirshfeld_charge_e": 0.29}, {"part": "NEtMe", "count": 2, "distances_Å": {"Ta–N": 1.967}, "Hirshfeld_charge_e": -0.09}, {"part": "NEtMe", "count": 1, "distances_Å": {"Ta–N": 1.968}, "Hirshfeld_charge_e": -0.11}], "angles_degrees": {"N–Ta–N": [117, 120, 123]}, "zero_point_energy_eV": 9.055, "atoms_Å": "Ta 0.000 0.000 0.000; C 2.146 -1.999 -1.699; C 2.757 -0.644 -1.374; N 1.832 0.230 -0.679; C 2.392 1.541 -0.388; H 1.770 -2.487 -0.785; H 1.306 -1.898 -2.402; H 2.894 -2.661 -2.162; H 3.661 -0.784 -0.749; H 3.098 -0.155 -2.308; H 2.707 2.057 -1.313; H 3.265 1.473 0.289; H 1.641 2.191 0.089; C 0.089 3.380 2.314; C 0.181 1.857 2.422; N -0.650 1.141 1.464; C -2.081 1.242 1.701; H 0.771 3.859 3.035; H -0.928 3.743 2.527; H 0.360 3.719 1.302; H 1.227 1.538 2.280; H -0.089 1.537 3.447; H -2.445 2.279 1.608; H -2.634 0.648 0.957; H -2.350 0.869 2.709; C -1.718 -3.558 0.496; C -2.051 -2.075 0.335; N -1.233 -1.386 -0.657; C -1.447 -1.799 -2.030; H -1.897 -4.118 -0.435; H -2.343 -4.011 1.283; H -0.660 -3.679 0.774; H -3.124 -1.952 0.081; H -1.901 -1.580 1.312; H -2.517 -1.721 -2.300; H -1.122 -2.839 -2.217; H -0.892 -1.139 -2.713"}}, {"species": "Ta(NEtMe)3⁺", "spin": "doublet", "⟨S²⟩_in_ωB97M-V": 0.76, "starts_relaxed": {"by the learned potential": 36, "by DFT": 3}, "in_ωB97X-D3(BJ)": {"parts": [{"part": "Ta", "count": 1, "Hirshfeld_charge_e": 0.67, "Hirshfeld_spin": 0.96}, {"part": "NEtMe", "count": 3, "distances_Å": {"Ta–N": 1.929}, "Hirshfeld_charge_e": 0.1, "Hirshfeld_spin": 0.01}], "angles_degrees": {"N–Ta–N": [118, 119, 120]}, "zero_point_energy_eV": 9.117, "atoms_Å": "Ta 0.000 0.000 0.000; C 3.653 -1.518 -1.056; C 3.093 -0.547 -0.022; N 1.704 -0.831 0.356; C 1.531 -2.003 1.222; H 4.688 -1.242 -1.307; H 3.060 -1.499 -1.984; H 3.669 -2.553 -0.683; H 3.141 0.484 -0.403; H 3.705 -0.563 0.897; H 1.922 -2.912 0.741; H 2.032 -1.860 2.194; H 0.459 -2.192 1.411; C -3.185 1.595 1.428; C -2.646 0.338 0.756; N -1.385 -0.167 1.328; C -1.474 -0.668 2.692; H -4.070 1.964 0.889; H -3.493 1.396 2.465; H -2.426 2.393 1.445; H -2.476 0.534 -0.325; H -3.391 -0.476 0.775; H -0.496 -1.032 3.031; H -1.788 0.130 3.382; H -2.203 -1.494 2.756; C 2.036 2.444 -2.143; C 1.031 1.300 -2.218; N -0.110 1.427 -1.292; C -1.005 2.542 -1.572; H 1.599 3.388 -2.498; H 2.387 2.596 -1.111; H 2.906 2.225 -2.780; H 1.543 0.339 -2.003; H 0.638 1.182 -3.242; H -0.482 3.503 -1.457; H -1.852 2.540 -0.875; H -1.394 2.474 -2.601"}}, {"species": "Ta(NEtMe)3⁻", "spin": "doublet", "⟨S²⟩_in_ωB97M-V": 0.78, "spins_relaxed": ["doublet", "quartet"], "electronic_energies_of_other_low_spins_over_this_one_eV": {"quartet": {"ωB97M-V": 0.41, "PBE0-D3(BJ)": 0.27, "r²SCAN-D4": 0.31, "B2GP-PLYP-D3(BJ)": 0.28}}, "starts_relaxed": {"by the learned potential": 72, "by DFT": 6}, "in_ωB97X-D3(BJ)": {"parts": [{"part": "Ta", "count": 1, "Hirshfeld_charge_e": 0.13, "Hirshfeld_spin": 0.9}, {"part": "NEtMe", "count": 2, "distances_Å": {"Ta–N": 2.011}, "Hirshfeld_charge_e": -0.37, "Hirshfeld_spin": 0.02}, {"part": "NEtMe", "count": 1, "distances_Å": {"Ta–N": 2.052}, "Hirshfeld_charge_e": -0.39, "Hirshfeld_spin": 0.06}], "angles_degrees": {"N–Ta–N": [104, 106, 138]}, "zero_point_energy_eV": 8.94, "atoms_Å": "Ta 0.000 0.000 0.000; C 2.722 2.559 0.494; C 2.511 1.124 0.002; N 1.464 0.959 -0.989; C 1.717 1.543 -2.272; H 3.054 3.226 -0.320; H 1.780 2.954 0.900; H 3.488 2.595 1.289; H 3.473 0.697 -0.356; H 2.244 0.479 0.875; H 2.660 1.161 -2.727; H 1.796 2.651 -2.247; H 0.889 1.291 -2.954; C -1.079 3.672 1.106; C -1.597 2.245 1.332; N -0.566 1.248 1.527; C 0.022 1.274 2.843; H -1.912 4.388 0.983; H -0.457 3.699 0.197; H -0.461 4.020 1.951; H -2.300 2.248 2.197; H -2.190 1.950 0.447; H -0.735 1.130 3.648; H 0.752 0.452 2.933; H 0.555 2.223 3.077; C -2.520 -3.050 0.794; C -2.419 -1.523 0.699; N -1.681 -1.024 -0.449; C -2.315 -1.287 -1.713; H -3.068 -3.480 -0.060; H -3.049 -3.350 1.717; H -1.509 -3.486 0.808; H -3.446 -1.088 0.710; H -1.921 -1.151 1.612; H -3.360 -0.902 -1.738; H -2.359 -2.367 -1.969; H -1.756 -0.781 -2.516"}}], "notes_on_the_results": {"doubts": ["In the reference determinant of B2GP-PLYP-D3(BJ), Ta(NEtMe)3⁻ is a mixture of spins (⟨S²⟩ is 1.49, against 0.75 for a pure doublet), which makes B2GP-PLYP-D3(BJ) less sure.", "In B2GP-PLYP-D3(BJ), Ta(NEtMe)3⁻ slid away from the electronic state that it started in.", "The singlet of Ta(NEtMe)2⁺ lies too close to its triplet to be sure of its spin.", "The methods disagree on the spin of Ta(NEtMe)2⁻: the singlet is lower in r²SCAN-D4, by up to 0.02 eV. The relaxed Ta(NEtMe)2⁻ is taken as the triplet in every method.", "In the reference determinant of B2GP-PLYP-D3(BJ), Ta(NEtMe)2⁻ is a mixture of spins (⟨S²⟩ is 2.36, against 2.00 for a pure triplet), which makes B2GP-PLYP-D3(BJ) less sure."]}, "run_times": ["search over shapes, conformers and spins, with the learned potential OrbMol-v2, 2 runs (25 to 37 atoms): 239 to 489 s each on 4 vCPUs (AMD EPYC).", "ωB97X-D3(BJ) relaxations of a neutral species, with its vibrations, and its single points in four functionals and with spin–orbit coupling, and its ions at that structure, its Hartree–Fock orbitals and its dipole in small fields, in PySCF, 2 runs (25 to 37 atoms): 3,301 to 5,426 s each on 16 vCPUs (AMD EPYC, Intel Xeon).", "search over the ions' shapes, conformers and spins, with the learned potential OrbMol-v2, 3 runs (12 to 37 atoms): 121 to 476 s each on 4 vCPUs (AMD EPYC).", "ωB97X-D3(BJ) relaxations of a cation, with its vibrations, and its single points in four functionals and with spin–orbit coupling, in PySCF, 2 runs (25 to 37 atoms): 1,828 to 6,145 s each on 16 vCPUs (AMD EPYC, Intel Xeon).", "ωB97X-D3(BJ) relaxations of an anion, with its vibrations, and its single points in four functionals and with spin–orbit coupling, in PySCF, 2 runs (25 to 37 atoms): 3,358 to 9,858 s each on 16 vCPUs (AMD EPYC, Intel Xeon).", "ωB97X-D3(BJ) relaxations of a neutral species, with its vibrations, and its single points in four functionals and with spin–orbit coupling, and its ions at that structure, its Hartree–Fock orbitals and its dipole in small fields, in PySCF (12 atoms): 809 s on 4 vCPUs (AMD EPYC).", "ωB97X-D3(BJ) relaxations of a cation, with its vibrations, and its single points in four functionals and with spin–orbit coupling, in PySCF (12 atoms): 528 s on 4 vCPUs (AMD EPYC).", "ωB97X-D3(BJ) relaxations of an anion, with its vibrations, and its single points in four functionals and with spin–orbit coupling, in PySCF (12 atoms): 595 s on 4 vCPUs (AMD EPYC)."]}